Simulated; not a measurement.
{"formula": "MoNi5Pt6", "space_group": "Cmmm", "property": "plasma frequency and Fermi velocity", "method": {"name": "r²SCAN", "program": "The DFT code and BoltzTraP2 26.3.1", "known_error": "In our tests on 28 metals, its plasma frequencies missed the measured ones by 13% in the median and were mostly too high, most of all in the magnets Fe and FeSn, at 1.7 and 2.6 times the measured."}, "notes": ["BoltzTraP2 interpolated the bands from 3962 irreducible k-points. The sums over the Fermi surface are at 300 K, without spin–orbit coupling. The plasma frequency is Drude's, unscreened. All electrons are taken to have one mean free path λ, which isn't calculated. Correlations that make electrons heavier are left out.", "These are the figures of the magnetic order that is given, and can change much with that order.", "The remaining notes are on the crystal's structure and ground state.", "r²SCAN can give a metal moments that are too large, or that the real one lacks, and can choose the wrong order."], "values": {"plasma_frequency_eV": 3.93, "rms_fermi_velocity_1e5_m_per_s": 2.88, "resistivity_times_mean_free_path_1e-16_ohm_m2": 11.0, "lowest_plasma_frequency_eV": 3.71, "highest_plasma_frequency_eV": 4.06, "resistivity_times_mean_free_path_along_best_axis_1e-16_ohm_m2": 10.2, "resistivity_times_mean_free_path_along_worst_axis_1e-16_ohm_m2": 12.9, "spin_polarisation_of_current_percent": 13}, "structure": {"cell": {"a": 3.821, "b": 11.468, "c": 7.358}, "sites": [["Mo", "2a", 0, 0, 0], ["Ni", "2d", 0, 0, 0.5], ["Ni", "4i", 0, 0.3372, 0], ["Ni", "4j", 0, 0.3377, 0.5], ["Pt", "4l", 0, 0.5, 0.2489], ["Pt", "8n", 0, 0.168, 0.2532]], "relaxed_in": "r²SCAN", "starting_structure": "a calculated one from the Open Quantum Materials Database"}, "ground_state": {"method": "r²SCAN", "program": "dft", "energy_above_hull_meV_per_atom": 13, "magnetic_order": "ferromagnetic"}, "notes_on_the_results": {"notes": ["The plasma frequency is 4.06 eV along a, 4.02 along b and 3.71 along c, with a root mean square of 3.93.", "The resistivity times λ is 10.2 × 10⁻¹⁶ Ω m² along a, 10.3 along b and 12.9 along c, with a harmonic mean of 11.0.", "The mean plasma frequency is 2.96 eV for the majority spin and 2.59 eV for the minority spin, which add in squares. In these sums the two spins have 0.22 and 0.74 states per eV and atom, with root-mean-square velocities of 4.56 and 2.16 × 10⁵ m/s. With one relaxation time, the current's spin polarisation is 13%, in favour of the majority spin."]}, "run_times": {"this_property": ["r²SCAN single point with band energies, 23 runs (12 atoms, 600 k-points, spin-polarised): from 33 s (bands at 361 k-points) to 57 s (bands at 320 k-points) on 16 vCPUs (AMD EPYC), summing to 17 min.", "BoltzTraP2, band interpolation and Boltzmann transport, 4 runs (12 atoms): from 7 s (20 bands, 88 irreducible k-points) to 21 s (21 bands, 1,463 irreducible k-points) on 4 vCPUs (AMD EPYC), summing to 44 s.", "BoltzTraP2, band interpolation and Boltzmann transport (12 atoms, 21 bands, 3,962 irreducible k-points): 52 s on 32 vCPUs (Intel Xeon).", "Together these used 4.9 vCPU-hours."]}}